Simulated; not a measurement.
{"formula": "Zr2ZnC", "space_group": "R-3m", "property": "orbital make-up of the electronic states", "method": {"name": "r²SCAN, with Löwdin's projections of the states", "program": "our DFT code", "known_error": "In our tests on 61 crystals, our DFT code and VASP agreed within 0.05 eV on a centre and 1 point on a share nine times in ten, but another choice of orbitals often changes a share by 10 to 60% of itself, and typically moves a centre by 0.1 eV, or by 0.3 for an early metal's d and 0.7 for a metal's p."}, "notes": ["Our DFT code projects the states on free atoms' orbitals, made orthogonal by Löwdin's method, and our own script averages over energy, so counts and shares are approximate.", "A shell's centre is the mean energy of the middle 80% of its filled states, over all its element's atoms, and its marks are the means around their 10% and 90% points. Its count includes its share of the bonds, so a formally empty shell has one too.", "In our tests against measurement (in arXiv:1505.05245 and arXiv:2007.11150), r²SCAN put the d states of Zn and Cd 1.6 to 3.2 eV too high.", "Energies are from the Fermi level, and states are counted down to −17 eV. A shell may have gaps between its marks, so its centre is a mean and needn't be a level. Weight in a distant band can pull a mark far out, and the centre too.", "Densities of states are of both spins, and are converged to about 5%, except beside narrow peaks and in dips. Those at the Fermi level are averaged over about 0.1 eV, so beside a steep edge they take in its tail.", "The rest of the states lies in shells that aren't named, such as most elements' outer s, or in no orbital, as between the atoms. Most metals' empty p shells aren't projected on, so their neighbours' counts and shares take in part of that weight."], "values": {"filled_shells": {"Zr 4d": {"electrons_per_atom": 3.1, "centre_eV": -2.32, "lower_mark_eV": null, "upper_mark_eV": -0.5}, "Zn 3d": {"electrons_per_atom": 9.9, "centre_eV": -7.15, "lower_mark_eV": -7.3, "upper_mark_eV": -7.0}, "C 2p": {"electrons_per_atom": 3.3, "centre_eV": -3.14, "lower_mark_eV": -4.4, "upper_mark_eV": -2.2}}, "states_at_the_fermi_level_per_eV_per_atom": 0.32, "mean_states_per_eV_per_atom_in_ranges_from_the_fermi_level": {"−1.5 to 0 eV": 0.63, "−0.3 to 0 eV": 0.32, "0 to 0.3 eV": 0.43, "0 to 1.5 eV": 0.4}, "shares_at_the_fermi_level_percent": {"Zr 4d": 76, "C 2p": 6, "Zn 3d": 1, "the rest": 17}, "states_at_the_fermi_level_per_eV_per_atom_of_its_element": {"Zr 4d": 0.48, "Zn 3d": 0.007, "C 2p": 0.08}}, "structure": {"cell": {"a": 3.322, "c": 20.945}, "sites": [["Zr", "6c", 0, 0, 0.2278], ["Zn", "3a", 0, 0, 0], ["C", "3b", 0, 0, 0.5]], "relaxed_in": "r²SCAN", "starting_structure": "a calculated one from the Alexandria database"}, "ground_state": {"method": "r²SCAN", "program": "our DFT code", "energy_above_hull_meV_per_atom": 57, "magnetic_order": "none"}, "notes_on_the_results": {"notes": ["Part of Zr 4d lies far down, among the s bands, which pull its lower mark down to −6.7 eV, so that isn't given as a value.", "Within 1.5 eV of the Fermi level the density of states, per eV and atom and averaged over about 0.1 eV, is highest (1.09) at −1.05 eV. It stays above half of that from −1.38 to −0.58 eV. Within 1.5 eV of the Fermi level it is lowest (0.27) at +1.05 eV.", "The remaining notes are on the crystal's structure and ground state.", "Another structure of this formula, one from Alexandria in space group Cmcm, lies 45 meV per atom below the crystal."]}, "run_times": {"this_property": ["Our DFT code, r²SCAN single point with density of states (4 atoms, 12×12×12 k-mesh, 23×23×23 k-mesh for the density of states): 7 s on 16 vCPUs (AMD EPYC)."]}}